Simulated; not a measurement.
{"formula": "Np3(SH)S5", "space_group": "Cmc2_1", "property": "Mössbauer parameters", "of": {"nucleus": "237Np"}, "method": {"name": "r²SCAN", "program": "dft", "known_error": "In our tests its isomer shifts missed 6 measured ones by 6 mm/s on average, of a range of 92."}, "notes": ["The parameters are for atoms at rest. They are calculated with harder PAW data than usual. Velocities are for the γ ray of 59.54 keV. The coupling is eQVzz, for the ground level's tabulated quadrupole moment Q of +3886 mb (Stone, IAEA, INDC(NDS)-0833, 2021). A site's number counts its element's sites in the structure's order.", "The isomer shift is against NpAl₂, from the density at the nucleus by a straight line that is fitted to the measured shifts of 6 sites. So few sites, of which only one is in a metal, make the known error itself unsure. The one of Np(VI) was missed by 16 mm/s when it was left out of the fit. We haven't compared this nucleus's calculated couplings with measured ones.", "Spin–orbit coupling is left out, which can move the gradients at and beside Np. In our tests it moved some heavy elements' by next to nothing, and Bi's in Bi₂Se₃ by over half.", "The gradients are those of the magnetic state, whose order, uneven filling of the orbitals or slight distortion can give a site a gradient or an asymmetry that the structure's symmetry forbids.", "The remaining notes are on the crystal's structure and ground state.", "A partly filled 5f shell has several states in r²SCAN, and a calculation can end in one that is up to 0.1 eV per atom above the lowest, with another gap and another ranking of the magnetic orders.", "The ground state's moments on neptunium are the spins alone, without the orbital moments that spin–orbit coupling brings. The real moments on neptunium, and their order, may be quite different, or they may vanish.", "r²SCAN puts the filled 5f levels of neptunium too high and the empty ones too low, which can close a gap, and then makes its magnetic order unreliable.", "r²SCAN can give a metal moments that are too large, or that the real one lacks, and can choose the wrong order."], "values": {"sites": {"Np1": {"isomer_shift_mm_per_s": -1, "quadrupole_coupling_mm_per_s": null}, "Np2": {"isomer_shift_mm_per_s": 12, "quadrupole_coupling_mm_per_s": null}}, "mean_isomer_shift_mm_per_s": 8}, "structure": {"cell": {"a": 10.694, "b": 13.196, "c": 6.559}, "sites": [["Np", "4a", 0, 0.1047, 0], ["Np", "8b", 0.183, 0.3957, 0.0994], ["H", "4a", 0, 0.2637, 0.474], ["S", "4a", 0, 0.2681, 0.2679], ["S", "4a", 0, 0.484, 0.8622], ["S", "8b", 0.1604, 0.0324, 0.2943], ["S", "8b", 0.1673, 0.2277, 0.831]], "relaxed_in": "r²SCAN", "starting_structure": "a calculated one from the Alexandria database"}, "ground_state": {"method": "r²SCAN", "program": "dft", "energy_above_hull_meV_per_atom": 88, "magnetic_order": "ferromagnetic"}, "notes_on_the_results": {"notes": ["At Np1 the calculation gives a quadrupole coupling eQVzz of +28.42 mm/s, from Vzz = +14.5 at 79° to its shortest bond (to S) and η = 0.23, with Vzz in 10²¹ V/m².", "At Np2 the calculation gives a quadrupole coupling eQVzz of +24.89 mm/s, from Vzz = +12.7 at 65° to its shortest bond (to S) and η = 0.28, with Vzz in 10²¹ V/m².", "No quadrupole coupling is given as a value, since the f shell may be partly filled, and this calculation can't be relied on for which of its orbitals are filled.", "No hyperfine field is given, since at Np it usually comes mostly from the 5f electrons' orbital moment, which needs spin–orbit coupling."]}, "run_times": {"this_property": ["r²SCAN single point with electric field gradients, 2 runs (20 atoms, spin-polarised, 800 eV cutoff): 35 min (200 k-points) and 62 min (448 k-points) on 16 vCPUs (Intel Xeon)."]}}